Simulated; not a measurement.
{"formula": "CaScPt2Zn", "space_group": "I-4m2", "property": "orbital make-up of the electronic states", "method": {"name": "r²SCAN, with Löwdin's projections of the states", "program": "our DFT code", "known_error": "In our tests on 61 crystals, our DFT code and VASP agreed within 0.05 eV on a centre and 1 point on a share nine times in ten, but another choice of orbitals often changes a share by 10 to 60% of itself, and typically moves a centre by 0.1 eV, or by 0.3 for an early metal's d and 0.7 for a metal's p."}, "notes": ["Our DFT code projects the states on free atoms' orbitals, made orthogonal by Löwdin's method, and our own script averages over energy, so counts and shares are approximate.", "A shell's centre is the mean energy of the middle 80% of its filled states, over all its element's atoms, and its marks are the means around their 10% and 90% points. Its count includes its share of the bonds, so a formally empty shell has one too.", "In our tests against measurement (in arXiv:1505.05245 and arXiv:2007.11150), r²SCAN put the d states of Zn and Cd 1.6 to 3.2 eV too high.", "Energies are from the Fermi level, and states are counted down to −12 eV, or −17 for Sc 3d and Zn 3d. A shell may have gaps between its marks, so its centre is a mean and needn't be a level. Weight in a distant band can pull a mark far out, and the centre too.", "Densities of states are of both spins, and are converged to about 5%, except beside narrow peaks and in dips. Those at the Fermi level are averaged over about 0.1 eV, so beside a steep edge they take in its tail.", "The empty d shell of Ca is projected on for the shares, and not for the counts.", "The d shells of Ca and Sc are wide enough to take in part of the neighbours' states, so their weight in the filled states and at the Fermi level can be too high.", "These states are calculated without spin–orbit coupling, which would split Pt 5d."], "caution": "Some of these results are doubtful; see the notes after them.", "values": {"filled_shells": {"Sc 3d": {"electrons_per_atom": 1.9, "centre_eV": -2.67, "lower_mark_eV": -5.1, "upper_mark_eV": -0.3}, "Pt 5d": {"electrons_per_atom": 9.2, "centre_eV": -3.48, "lower_mark_eV": -4.7, "upper_mark_eV": -2.4}, "Zn 3d": {"electrons_per_atom": 10.0, "centre_eV": -7.29, "lower_mark_eV": -7.4, "upper_mark_eV": -6.9}}, "states_at_the_fermi_level_per_eV_per_atom": 0.41, "mean_states_per_eV_per_atom_in_ranges_from_the_fermi_level": {"−1.5 to 0 eV": 0.34, "−0.3 to 0 eV": 0.49, "0 to 0.3 eV": 0.52, "0 to 1.5 eV": 0.64}, "shares_at_the_fermi_level_percent": {"Sc 3d": 32, "Ca 3d": 12, "Pt 5d": 11, "the rest": 45}, "states_at_the_fermi_level_per_eV_per_atom_of_its_element": {"Ca 3d": 0.24, "Sc 3d": 0.67, "Pt 5d": 0.11, "Zn 3d": 0.009}}, "structure": {"cell": {"a": 4.099, "c": 11.986}, "sites": [["Ca", "2a", 0, 0, 0], ["Sc", "2c", 0, 0.5, 0.25], ["Pt", "4e", 0, 0, 0.3901], ["Zn", "2d", 0, 0.5, 0.75]], "relaxed_in": "r²SCAN", "starting_structure": "a calculated one from the Alexandria database"}, "ground_state": {"method": "r²SCAN", "program": "our DFT code", "energy_above_hull_meV_per_atom": 68, "magnetic_order": "none"}, "notes_on_the_results": {"notes": ["Within 1.5 eV of the Fermi level the density of states, per eV and atom and averaged over about 0.1 eV, is highest (0.91) at +1.00 eV. Within 1.5 eV of the Fermi level it is lowest (0.17) at −0.70 eV.", "The rest of the states lies in shells that aren't named, such as most elements' outer s, or in no orbital, as between the atoms. At the Fermi level it is so large that the named shells are a poor description. Most metals' empty p shells aren't projected on, so their neighbours' counts and shares take in part of that weight."]}, "run_times": {"this_property": ["Our DFT code, r²SCAN single point with density of states, 2 runs (5 atoms, 9×9×9 k-mesh, 17×17×17 k-mesh for the density of states): 76 s to 1.8 min each on 4 vCPUs (Intel Xeon).", "Of these, the runs added for the analysis of the shells (methods run: r²SCAN) used 7.1 vCPU-minutes.", "Of these, the runs added for the analysis of the Fermi level (methods run: r²SCAN) used 5.1 vCPU-minutes.", "A calculation may also rest on runs that weren't added for it."]}}